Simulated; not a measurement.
{"film": "amorphous In–Ga oxide (In:Ga = 3:1)", "defect": "an added H₂ molecule", "series": "H₂ molecules in amorphous In–Ga oxide (In:Ga = 3:1), from site to site", "method": "Plane-wave PAW DFT in our DFT code, at the one k-point (¼, ¼, ¼) and at the film's own fixed lattice. r²SCAN found the structures, with the middle of a smooth cutoff at 330 eV in the searches and then at 540 eV. HSE06, DD-PBE0 and HISS are single points at those structures, at 510 eV. DD-PBE0 has 1/ε∞ = 0.255 of exact exchange, by the film's calculated ε∞, and HISS is a double range-separated hybrid. An even number of electrons was relaxed without spin, and then tested for a lower magnetic state in r²SCAN, but in the hybrids only at saddles with a narrow gap. \"HSE06, relaxed\" is no single point, but has each structure converged again in HSE06. At each charge DFT relaxed starting structures about the site, and for a full shell that stayed there a learned potential proposed more. The lowest form at the site was taken, which needn't be the lowest in the cell. Where hops were searched, it then settled, step by step, into any lower minimum that it reaches with its electrons kept, either over less than 0.2 eV or, if that minimum is no hop away, by a way no higher than its lowest hop. Values are for the settled form unless they say otherwise. Only intact H₂ was searched, and a split pair may lie lower. Its turning is treated as a harmonic vibration, which is crude in a wide void. A formation energy has the Fermi level at the conduction edge, counts O from ½O₂ and H from ½H₂ at rest, and has Kumagai and Oba's correction for a charge's images. A level (q/q′) is the Fermi level at which those charges tie. Levels are counted from the same method's conduction edge in the perfect cell, with its atoms at rest, so a negative one is in the gap and a positive one in the band. That edge is at Γ, from a 2×2×2 mesh. Electrons that spread over more than a quarter of the atoms are the band's, and give no value. Atoms' shares and charges, lengths and harmonic wavenumbers are r²SCAN's. A free energy adds the ideal gas and three modes for each atom that comes or goes, and no other change in the film's vibrations or edges. To see whether the glass itself had relaxed, each full shell's form was undone, with any missing O put back in the best of up to 25 holes. A form one hop away wasn't, and may include such a gain. It's the end of one of the lowest few hops, and others may end lower. In, Ga and Zn count as bonded to O within 2.65, 2.35 and 2.5 Å, and to H within 2.45, 2.2 and 2.25. A bond to O is broken or made if it passes that by 0.15 Å on both sides. Coordinates are in Å from the O, the vacant site, the H or the middle of two H.", "film's_making": "The film is modelled by 8 cubic, periodic and stoichiometric cells of 180 atoms, with no surface and no hydrogen of their own. A learned potential cooled each from a melt, at 10 K/ps from 1,900 to 700 K, at no pressure. r²SCAN relaxed the cells to zero pressure, though a cube keeps a shear stress of about 1 GPa, and aged them: it put a vacancy (neutral, and +2) or a proton at each O, or a hydride beside each metal atom, relaxed, undid that and relaxed again, and kept any form that was over 0.04 eV lower with no O–O or metal–metal bond. A wider search can still find lower ones. A sputtered or ALD film isn't made so, and its structure may differ.", "known_errors": "At 34 sites r²SCAN's search was repeated with twice the effort and another seed. Of their 60 forms, 49 kept their energy within 0.05 eV. Seven came out lower, by up to 0.4 eV (about 30% of r²SCAN's gap), and four higher, by up to 0.75. Forms in five compositions were relaxed again in cells eight times as large, in r²SCAN at the lower cutoff and with no new search. Some bare vacancies then gave their electrons to the band, and fell by 0.4 to 1.5 eV (30% of r²SCAN's gap or more), so the small cell can hold forms that a film wouldn't. They were all three neutral ones whose filled level lay within 0.3 eV of the conduction edge, three of 13 from there to 0.7, and seven of nine at +1 within 0.6, but none of 13 deeper forms. With electrons kept at the defect, 39 levels moved by 0.05 eV (root mean square; 4% of that gap), and 81 formation energies by 0.06, but 20 others, in which more than five atoms move over 0.5 Å, by 0.18 (15%). At the same structures, 16 r²SCAN levels differed in VASP by 0.04 eV, and 40 formation energies by 0.07 (root mean squares; 3 and 5% of the gap). From each method's conduction edge, 29 levels lay on average 0.57 eV higher in r²SCAN than in the RPA with G₀W₀'s edge, and 0.40 higher in HSE06 (19 and 14% of G₀W₀'s gap). DD-PBE0's and HISS's differed from the RPA's by 2 and 5% of it (root mean squares), though their gaps are 17% wider.", "lab_check": "We found no measured energy of H₂ in such a film, so that is unchecked. In crystalline ZnO, r²SCAN's harmonic H–H stretch was 1.4% under the one that measured lines imply.", "cell": {"atoms": "In54 Ga18 O108", "side_Å": 13.21, "film's_density_g/cm³": 6.51}, "site": "cell 5, site 119, an O that was chosen beside its cell's widest void", "cell's_gap_eV": {"r²SCAN": 1.24, "HSE06": 2.21, "DD-PBE0": 2.95, "HISS": 3.14, "HSE06, relaxed": 2.24}, "charges": [{"charge": "0", "starting_structures": "33, of which 4 went to another place or bonding", "hydrogen_is": "H₂", "hydrogen": [{"nearest_O_Å": 1.937, "other_H_Å": 0.752, "Bader_charge_e": 0.09}, {"nearest_O_Å": 2.335, "other_H_Å": 0.752, "Bader_charge_e": -0.11}], "from_the_chosen_site_Å": 2.2, "film's_change": {"furthest_move": "O by 0.10 Å"}, "atoms_within_3.5_Å_xyz": "H -0.07 0.34 0.15; H 0.07 -0.34 -0.15; O -0.79 1.90 1.05; Ga -0.11 -1.95 1.68; O 1.25 -2.26 0.44; O 1.30 0.37 -2.35; O -1.80 -0.57 -1.99; In 2.40 -0.99 -1.21; O -1.36 -2.54 0.25; Ga -2.52 -1.36 -0.54; O -1.34 -0.88 2.63; In -2.30 0.92 2.14; O 1.31 -1.02 2.87; O 3.29 -0.05 0.40; Ga 0.56 2.59 2.09; O 1.07 -2.24 -2.37; O -3.41 -0.05 0.47", "H's_wavenumbers_cm⁻¹": [4196, 668, 564, 498, 393, 311], "formation_energy_eV": {"r²SCAN": 0.24, "HSE06": 0.31, "DD-PBE0": 0.3, "HISS": 0.21, "HSE06, relaxed": 0.31}, "a_lower_form_one_hop_away": {"hop": "H₂ moves to another place", "barrier_in_r²SCAN_eV": 0.21, "formation_energy_eV": {"r²SCAN": 0.1, "HSE06": 0.21, "DD-PBE0": 0.2, "HISS": 0.15, "HSE06, relaxed": 0.22}}, "to_add_for_a_free_energy_eV": {"for its H, against 0.05 bar of H₂": {"100 °C": 0.62, "250 °C": 0.83, "400 °C": 1.05}}}], "note_on_the_runs": "A run of rough relaxations has up to four, with the time of all and the steps of the longest.", "run_times": ["rough r²SCAN relaxations of a search, in our DFT code, 11 runs (180 to 182 atoms): 64 to 704 s each on 8 vCPUs (AMD EPYC).", "relaxations with a learned potential, and not DFT (182 atoms): 4 s on one shared H100.", "r²SCAN relaxation and single point, in our DFT code (182 atoms): 221 s on 8 vCPUs (AMD EPYC).", "single points in HSE06, DD-PBE0, HISS, with the search for lower states, in our DFT code, 2 runs (180 to 182 atoms): 39 to 44 s each on one H200.", "HSE06 relaxation and single point, in our DFT code, 2 runs (180 to 182 atoms): 21 to 26 s each on one H200.", "r²SCAN force constants by finite differences, in our DFT code (182 atoms): 313 s on 8 vCPUs (AMD EPYC).", "the molecule H₂ in each method, in our DFT code (2 atoms): 44 s on one H200.", "r²SCAN relaxation and single point, in our DFT code (180 atoms): 12 s on one H200.", "single points in r²SCAN, HSE06, DD-PBE0, HISS, with the search for lower states, in our DFT code (180 atoms): 145 s on one H200.", "single points in HSE06, with the search for lower states, in our DFT code (180 atoms): 40 s on one H200."]}